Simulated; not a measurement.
{"formula": "SrYAuTeSe2", "space_group": "Cmcm", "property": "Mössbauer parameters", "of": {"nucleus": "197Au"}, "method": {"name": "r²SCAN+rVV10", "program": "dft", "known_error": "Those of linear gold(I) were 11 to 38% too small, and those of square-planar gold(III) up to 1.9 mm/s off, most of all where the measured one is near zero."}, "notes": ["Spin–orbit coupling is left out, which can move the gradients at and beside Au and Te. In our tests it moved some heavy elements' by next to nothing, and Bi's in Bi₂Se₃ by over half.", "The remaining notes are on the crystal's structure and ground state.", "Without spin–orbit coupling, a narrow gap in r²SCAN+rVV10 of a compound of Sb, Te, Hg or Tl can be too wide as well as too narrow."], "structure": {"cell": {"a": 4.162, "b": 14.205, "c": 11.111}, "sites": [["Sr", "4c", 0, 0.2188, 0.25], ["Y", "4a", 0, 0, 0], ["Au", "4c", 0, 0.5288, 0.25], ["Te", "4c", 0, 0.8999, 0.25], ["Se", "8f", 0, 0.3648, 0.559]], "relaxed_in": "r²SCAN+rVV10", "starting_structure": "a calculated one from the Open Quantum Materials Database"}, "values": {"sites": {"Au": {"isomer_shift_mm_per_s": null, "quadrupole_splitting_mm_per_s": 1.0, "Vzz_1e21_V_per_m2": 9.15, "asymmetry": 0.42, "Vzz_axis": "along a"}}}, "ground_state": {"method": "r²SCAN+rVV10", "program": "dft", "energy_above_hull_meV_per_atom": 110, "magnetic_order": "none"}, "notes_on_the_results": {"notes": ["The parameters are for atoms at rest. Velocities are for the γ ray of 77.3 keV. The splitting has the sign of eQVzz, for the ground level's tabulated quadrupole moment Q of +547 mb (Stone, IAEA, INDC(NDS)-0833, 2021).", "At Au the isomer shift comes out as −0.43 mm/s.", "By Löwdin's projections in the DFT code, Au's d orbitals hold 9.73 electrons, and dxy + dx²−y² − (dxz + dyz)/2 − dz² is −0.01, with z along the axis of Vzz. These counts move charge from anions to cations, so they compare only between sites with like neighbours, and to about 0.03 electron. A positive imbalance makes Vzz more positive, but uneven p orbitals, which aren't counted, often outweigh it.", "The isomer shift is against a source in Pt, from the density at the nucleus by a straight line that is fitted to the measured shifts of 12 sites. It misses those by nearly a fifth of their range, so the shift isn't given as a value."]}, "run_times": {"this_property": ["r²SCAN+rVV10 single point with electric field gradients (12 atoms, 108 k-points): 18 s on 4 vCPUs (Intel Xeon).", "r²SCAN+rVV10 single point (12 atoms, 108 k-points): 46 s on 4 vCPUs (AMD EPYC).", "Together these used 4.3 vCPU-minutes."]}}